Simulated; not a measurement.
{"formula": "Ni2Cu", "space_group": "I4/mmm", "property": "relaxed structure and formation energy", "method": {"name": "r²SCAN", "program": "dft", "known_error": "On magnetic metals in our tests, it missed measured formation enthalpies by 0.08 eV per atom and volumes by 2% on average. Its competing phases and elements may have used any of our builds. Put on one zero, their energies agreed within 0.13 meV per atom in nine of ten, but about one magnetic run in fifty ended in another state."}, "notes": ["A learned potential took the relaxation's first steps, and DFT finished it. No distortion of lower symmetry was looked for, except any that an order of spins or orbitals brings, so the crystal may be unstable against one.", "The hull is built from a list of measured and predicted phases of these elements, in the same method. Most of those were relaxed by a learned potential and then loosely by DFT, which in a few left the potential's cell as it was.", "In our tests the cohesive energies of 22 transition metals missed by 0.4 eV per atom on average, and a compound carries its elements' errors in proportion.", "The states at the Fermi level are averaged over about 0.1 eV.", "The formation energy is relative to ferromagnetic fcc Ni and fcc Cu.", "r²SCAN can give a metal moments that are too large, or that the real one lacks, and can choose the wrong order."], "caution": "Some of these results are doubtful; see the notes after them.", "values": {"formation_energy_eV_per_atom": 0.043, "energy_above_hull_meV_per_atom": 43, "cohesive_energy_eV_per_atom": 4.36, "band_gap_eV": 0.0, "states_at_fermi_level_per_eV_per_atom": 0.68, "unenhanced_sommerfeld_coefficient_mJ_per_K2_per_mol_of_atoms": 1.59, "density_g_per_cm3": 9.26, "volume_Å3_per_atom": 10.82, "magnetic_order": "antiferromagnetic", "kind_of_order_is_decided_in_this_method": true, "net_moment_μB_per_formula_unit": 0.0, "dimensions_of_bonding": 3, "is_polar": false, "nearest_neighbours_Å": {"Ni–Ni": 2.42, "Cu–Cu": 2.48}, "neighbours": {"Ni": "8 Ni (4 at 2.42 and 4 at 2.48 Å) and 4 Cu at 2.52 Å [cuboctahedron]", "Cu": "4 Cu at 2.48 Å and 8 Ni at 2.52 Å [cuboctahedron]"}, "lowest_mixture_of_other_formulas": [{"formula": "Ni", "share_of_atoms": 0.667}, {"formula": "Cu", "share_of_atoms": 0.333}], "energy_above_that_mixture_meV_per_atom": 43}, "structure": {"cell": {"a": 2.479, "c": 10.564}, "sites": [["Ni", "4e", 0, 0, 0.3289], ["Cu", "2a", 0, 0, 0]], "relaxed_in": "r²SCAN", "before_relaxation": {"source": "a calculated one from the Alexandria database", "space_group": "I4/mmm", "cell": {"a": 2.509, "c": 10.655}, "sites": [["Ni", "4e", 0, 0, 0.3298], ["Cu", "2a", 0, 0, 0]]}}, "notes_on_the_results": {"notes": ["Another structure of this formula, one from Alexandria in space group P-3m1, lies 6 meV per atom below the crystal. That structure has a formation energy of 0.037 eV per atom and 10.8 Å³ per atom, and is listed with 3 atoms in its primitive cell. On its own mesh of k-points, that structure's gap is zero in r²SCAN."]}, "run_times": {"relaxation_and_ground_state": ["The learned potential PET-OMat, first guess at the structure, which DFT may not use (3 atoms): 8 s on 4 vCPUs (Intel Xeon).", "r²SCAN single point, 9 runs: from 5 s (3 atoms, 243 k-points, spin-polarised) to 36 s (6 atoms, 800 k-points, spin-polarised, light settings) on 4 vCPUs (Intel Xeon), summing to 3.1 min.", "r²SCAN single point, 3 runs (spin-polarised): from 9 s (6 atoms, 3,200 k-points) to 11 s (12 atoms, 400 k-points, light settings) on 16 vCPUs (AMD EPYC), summing to 30 s.", "r²SCAN relaxation, 2 runs (3 atoms, 1,125 k-points, spin-polarised): 12 s (6 steps) and 14 s (7 steps) on 4 vCPUs (Intel Xeon).", "r²SCAN relaxation, 3 runs (spin-polarised): from 11 s (3 atoms, 6,400 k-points, 6 steps) to 22 s (3 atoms, 6,561 k-points, 6 steps) on 16 vCPUs, summing to 51 s.", "r²SCAN single point (6 atoms, 800 k-points, spin-polarised, light settings): 50 s on 4 vCPUs (Intel Xeon).", "r²SCAN single point with band energies (6 atoms, 3,200 k-points, bands at 304 k-points, spin-polarised): 27 s on 16 vCPUs (Intel Xeon).", "Together these used 47 vCPU-minutes."]}}